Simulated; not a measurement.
{"material": "amorphous SiO₂/largely crystalline HfO₂ with an oxide layer of 75% Li and 25% W", "family": "dipole layers between amorphous silica and largely crystalline hafnia", "design": {"dopant": "Li", "codopant": "W", "share": 25}, "added_cations_1e14_per_cm2": {"Li": 5.44, "W": 1.81}, "method": "Learned potentials made this structure. NEP89 quenched the two films, and PET-MAD relaxed them, and then, with every mass set to 25 u, melted the middle of the stack at 5000 K, held it at 3200 K for 4.5 ps, cooled it to 1400 K in 9 ps and then to 100 K, and relaxed it. r²SCAN at 500 eV (PAW, Γ point, dipole correction) then relaxed it for up to 12 steps, towards 0.12 eV/Å. Atoms tagged 0 stayed where the potentials put them, and those tagged 2 moved as one body. The undoped stacks' and crystalline oxides' values were calculated beforehand in the DFT code, with the same PAW files. A threshold shift is the vacuum step of a blank, which is the same stack with a layer of HfO₂, less this stack's.", "check_against_measurements": "This method missed its check: for six elements, differences between mean shifts were 0.32 V off, where 0.25 was allowed and predicting no change gives 0.44. That supports a large change's direction, and not its size. The other quantities are unchecked. No measured shift was compared for Li. No measured shift was compared for W.", "limits": "There is no silicon channel, gate metal or fixed charge, and the layer was put at the interface by hand. The potentials have no explicit long-range electrostatics. PET-MAD's energies favour large dipoles more than r²SCAN's do, so it probably exaggerates differences between layers. The slab's free faces can set its gap. The melt's height is fixed by an assumed volume for each oxide, which the added thickness mostly repeats.", "note": "This is one small glass. Its step scatters from glass to glass by 0.6 to 1.2 V, depending on the layer, so only the mean of many is a prediction. A state's shares are as the DFT code divides it among the atoms, and another division would give other shares.", "zero_of_the_shifts": "The blank only adds HfO₂ to HfO₂, which should shift nothing, yet its vacuum step lies 0.26 ± 0.05 V from that of the stack with no layer, for an unknown cause. So the zero of these shifts is unsure by about that much, and those from the blank were mostly more negative than the measured ones.", "threshold_shift_of_all_cells_V": {"mean": -0.741, "standard_error": 0.079, "cells": 127, "mean_from_the_stack_with_no_layer": -0.474}, "r2SCAN": {"vacuum_step_hafnia_less_silica_eV": -0.523, "slab_gap_eV": 3.142, "highest_filled_state_shares": {"O": 0.94, "Si": 0.04, "Hf": 0.0, "Li": 0.02, "W": 0.0}, "lowest_empty_state_shares": {"O": 0.38, "Si": 0.0, "Hf": 0.07, "Li": 0.01, "W": 0.54}, "threshold_shift_V": -1.036, "largest_force_left_eV_per_angstrom": 3.93, "dopants": {"Li": {"effective_coordination_number": 2.89, "oxygen_bond_angstrom": 1.947, "share_of_its_oxygens_on_Si": 0.33, "share_of_its_oxygens_on_Hf": 0.6}, "W": {"effective_coordination_number": 4.17, "oxygen_bond_angstrom": 1.838, "share_of_its_oxygens_on_Si": 0.0, "share_of_its_oxygens_on_Hf": 0.67}}, "Si_O_Si_bridges": 46, "oxygens_on_one_Si": 4, "O_O_bonds": 0}, "structure_from_the_learned_potentials": {"cell_angstrom": [10.5, 10.5, 28.0], "elements": "O O Si O O O O Si Si O O Si O O O Si O O Si Si Si O O Si O O O Si O O Si Si O O O O O Si Si O O O Si Si O O Si O O Si O O O O O O O O O Si O Si Si O O O O Si Si O O Si O Hf O Hf O Hf Hf O O Hf Hf O O O O Hf O O O O O O O Hf O Hf O Hf O Hf O O Hf O O Hf O O O Hf O Hf O O O O O Hf O O O Hf O O O O Hf Hf O Hf Hf Hf O O O Hf O O O O O Hf O O Li Li Li O W W O O Li O O Li O O Li", "tags": "01110100010100111001001000001100110001001010111011101010000110101111011111221112112122221122211211111212211122222222111112111212122112122221122211111111111111111", "positions_angstrom": [[2.293, 9.936, 7.061], [6.93, 9.989, 14.617], [5.522, 7.98, 11.894], [2.607, 5.805, 10.249], [10.026, 10.475, 7.266], [9.484, 9.031, 11.003], [7.614, 9.796, 5.958], [3.198, 8.731, 6.467], [0.568, 2.601, 8.534], [2.754, 2.703, 13.081], [9.346, 1.275, 5.17], [4.267, 0.261, 11.567], [1.461, 1.271, 8.542], [9.196, 4.045, 5.301], [4.948, 1.617, 12.232], [6.654, 6.626, 9.573], [7.397, 0.077, 10.226], [6.15, 9.936, 8.113], [1.002, 10.329, 7.961], [4.17, 5.682, 13.458], [3.392, 6.002, 7.343], [3.493, 7.612, 7.62], [7.192, 4.805, 16.684], [0.441, 7.893, 5.667], [5.853, 1.203, 6.152], [0.282, 7.858, 7.308], [1.754, 5.787, 7.41], [6.083, 5.442, 6.609], [7.668, 7.957, 9.437], [4.727, 0.273, 10.042], [0.398, 6.431, 8.119], [9.341, 2.633, 6.09], [7.256, 5.467, 10.421], [3.731, 3.4, 10.677], [2.081, 8.043, 5.395], [0.166, 2.857, 6.992], [4.703, 9.292, 5.985], [2.989, 4.359, 9.605], [6.062, 10.117, 6.497], [10.09, 9.16, 5.086], [4.835, 4.3, 12.872], [6.029, 2.026, 8.612], [1.695, 6.077, 11.553], [9.2, 10.286, 5.861], [0.944, 9.386, 9.339], [1.64, 3.686, 9.075], [1.831, 1.408, 12.727], [9.614, 5.577, 7.523], [0.5, 2.019, 11.992], [4.107, 3.025, 12.222], [9.956, 2.882, 9.772], [6.267, 6.156, 8.052], [5.15, 6.897, 13.034], [4.55, 5.86, 6.142], [2.667, 0.482, 11.67], [10.116, 6.56, 5.155], [7.469, 5.895, 5.836], [5.995, 3.833, 6.613], [8.076, 2.392, 7.07], [6.118, 0.516, 9.282], [2.691, 6.015, 12.812], [9.087, 5.544, 5.946], [10.329, 3.366, 11.322], [3.85, 4.76, 8.313], [1.187, 7.659, 11.586], [2.629, 8.123, 15.334], [5.355, 7.339, 10.405], [0.302, 8.311, 10.353], [6.465, 2.39, 7.095], [9.019, 3.692, 12.221], [0.082, 6.844, 9.624], [7.885, 9.032, 10.617], [3.146, 7.048, 18.364], [9.977, 3.275, 17.436], [4.613, 0.454, 20.905], [8.105, 1.716, 22.484], [2.808, 1.829, 19.121], [1.118, 5.973, 18.731], [2.895, 3.297, 17.702], [6.351, 2.867, 22.913], [1.016, 9.918, 17.174], [8.082, 0.807, 18.881], [9.851, 4.301, 21.382], [10.17, 4.536, 18.96], [4.612, 5.704, 20.9], [9.858, 0.425, 22.858], [1.101, 0.459, 20.9], [4.607, 6.963, 22.481], [9.656, 3.831, 15.506], [5.666, 7.304, 15.682], [9.86, 8.116, 22.911], [8.108, 8.432, 21.098], [4.61, 8.43, 21.092], [6.401, 9.841, 19.276], [8.227, 10.208, 17.116], [4.606, 1.716, 22.484], [6.498, 2.053, 15.568], [4.846, 5.843, 18.783], [9.927, 1.831, 19.008], [6.159, 3.182, 17.463], [4.504, 9.704, 17.273], [1.102, 1.716, 22.483], [1.533, 4.818, 16.954], [1.102, 3.183, 21.091], [1.104, 6.967, 22.478], [2.745, 9.774, 19.205], [4.52, 4.54, 17.308], [9.316, 4.862, 13.96], [6.361, 0.425, 22.856], [4.604, 3.178, 21.089], [2.854, 5.674, 22.843], [9.858, 9.553, 21.384], [8.1, 5.709, 20.901], [2.853, 4.297, 21.379], [8.102, 3.182, 21.093], [1.096, 5.707, 20.898], [1.169, 2.154, 17.116], [2.779, 4.588, 19.275], [9.806, 9.839, 19.235], [2.799, 8.718, 17.293], [0.952, 7.302, 17.053], [2.855, 8.114, 22.909], [6.206, 4.384, 19.251], [4.597, 0.566, 18.769], [1.369, 0.43, 13.894], [6.355, 5.674, 22.857], [7.047, 8.578, 11.939], [6.355, 8.115, 22.914], [1.868, 6.257, 15.417], [6.36, 9.549, 21.387], [8.113, 0.458, 20.902], [1.116, 0.73, 18.823], [9.913, 8.56, 17.651], [6.353, 4.3, 21.384], [8.171, 2.356, 17.4], [9.852, 2.868, 22.911], [2.855, 0.424, 22.851], [8.106, 6.964, 22.485], [2.854, 2.865, 22.909], [6.285, 1.776, 18.938], [9.957, 7.19, 19.03], [1.107, 8.433, 21.087], [9.851, 5.675, 22.853], [2.858, 9.549, 21.384], [4.547, 9.295, 12.217], [9.22, 1.054, 14.747], [6.113, 8.762, 17.761], [2.523, 9.251, 13.851], [7.654, 3.87, 10.826], [8.508, 7.634, 16.544], [7.679, 0.699, 15.568], [7.128, 6.52, 16.117], [4.427, 2.031, 17.248], [6.411, 6.913, 18.131], [8.092, 6.608, 19.294], [0.69, 4.757, 11.586], [3.676, 5.475, 14.963], [9.978, 0.454, 13.192], [7.802, 6.02, 14.432], [0.34, 6.048, 14.19], [0.782, 0.798, 15.651]]}, "structure_after_r2SCAN": {"cell_angstrom": [10.5, 10.5, 28.0], "elements": "O O Si O O O O Si Si O O Si O O O Si O O Si Si Si O O Si O O O Si O O Si Si O O O O O Si Si O O O Si Si O O Si O O Si O O O O O O O O O Si O Si Si O O O O Si Si O O Si O Hf O Hf O Hf Hf O O Hf Hf O O O O Hf O O O O O O O Hf O Hf O Hf O Hf O O Hf O O Hf O O O Hf O Hf O O O O O Hf O O O Hf O O O O Hf Hf O Hf Hf Hf O O O Hf O O O O O Hf O O Li Li Li O W W O O Li O O Li O O Li", "tags": "01110100010100111001001000001100110001001010111011101010000110101111011111221112112122221122211211111212211122222222111112111212122112122221122211111111111111111", "positions_angstrom": [[2.293, 9.936, 7.061], [7.993, 10.424, 13.894], [5.42, 8.045, 11.766], [2.477, 5.779, 10.211], [10.026, 10.475, 7.266], [9.456, 9.0, 10.995], [7.614, 9.796, 5.958], [3.198, 8.731, 6.467], [0.568, 2.601, 8.534], [2.682, 2.735, 13.058], [9.346, 1.275, 5.17], [4.18, 0.306, 11.498], [1.461, 1.271, 8.542], [9.196, 4.045, 5.301], [4.879, 1.621, 12.223], [6.602, 6.665, 9.561], [7.408, 0.083, 10.199], [6.15, 9.936, 8.113], [1.002, 10.329, 7.961], [4.16, 5.678, 13.338], [3.392, 6.002, 7.343], [3.493, 7.612, 7.62], [6.958, 4.921, 16.235], [0.441, 7.893, 5.667], [5.853, 1.203, 6.152], [0.282, 7.858, 7.308], [1.754, 5.787, 7.41], [6.083, 5.442, 6.609], [7.664, 7.95, 9.422], [4.728, 0.294, 10.01], [0.398, 6.431, 8.119], [9.341, 2.633, 6.09], [7.106, 5.525, 10.514], [3.69, 3.423, 10.673], [2.081, 8.043, 5.395], [0.166, 2.857, 6.992], [4.703, 9.292, 5.985], [2.958, 4.362, 9.584], [6.062, 10.117, 6.497], [10.09, 9.16, 5.086], [4.874, 4.279, 12.815], [6.029, 2.026, 8.612], [1.589, 6.07, 11.526], [9.2, 10.286, 5.861], [0.931, 9.393, 9.335], [1.623, 3.695, 9.051], [1.732, 1.471, 12.62], [9.614, 5.577, 7.523], [0.381, 2.153, 11.992], [4.044, 3.022, 12.214], [9.928, 2.883, 9.72], [6.267, 6.156, 8.052], [5.074, 6.892, 12.835], [4.55, 5.86, 6.142], [2.584, 0.612, 11.514], [10.116, 6.56, 5.155], [7.469, 5.895, 5.836], [5.995, 3.833, 6.613], [8.076, 2.392, 7.07], [6.132, 0.531, 9.271], [2.645, 5.815, 12.718], [9.087, 5.544, 5.946], [10.097, 3.418, 11.261], [3.85, 4.76, 8.313], [1.21, 7.686, 11.564], [2.669, 8.203, 15.142], [5.264, 7.456, 10.258], [0.29, 8.323, 10.346], [6.465, 2.39, 7.095], [8.811, 3.712, 12.221], [0.066, 6.858, 9.62], [7.865, 9.04, 10.591], [3.181, 7.13, 18.131], [10.054, 3.36, 17.178], [4.647, 0.553, 20.678], [8.139, 1.815, 22.257], [2.861, 1.915, 18.928], [1.155, 6.039, 18.524], [2.94, 3.37, 17.509], [6.385, 2.966, 22.686], [1.055, 10.003, 16.972], [8.103, 0.929, 18.664], [9.885, 4.401, 21.155], [10.185, 4.612, 18.714], [4.647, 5.803, 20.673], [9.892, 0.525, 22.631], [1.136, 0.558, 20.674], [4.641, 7.063, 22.254], [9.651, 4.31, 15.409], [5.817, 7.601, 15.29], [9.895, 8.216, 22.684], [8.143, 8.531, 20.871], [4.644, 8.53, 20.866], [6.427, 9.949, 19.042], [8.1, 10.344, 16.859], [4.64, 1.815, 22.257], [6.529, 2.091, 15.314], [4.88, 5.935, 18.548], [9.956, 1.918, 18.752], [6.166, 3.286, 17.22], [4.544, 9.796, 17.049], [1.137, 1.816, 22.256], [1.585, 4.89, 16.767], [1.136, 3.282, 20.864], [1.138, 7.066, 22.251], [2.781, 9.856, 18.982], [4.536, 4.62, 17.123], [9.446, 5.132, 13.725], [6.396, 0.525, 22.629], [4.639, 3.277, 20.862], [2.889, 5.773, 22.616], [9.892, 9.653, 21.158], [8.135, 5.809, 20.674], [2.888, 4.396, 21.152], [8.137, 3.282, 20.866], [1.131, 5.806, 20.671], [1.253, 2.25, 16.929], [2.818, 4.682, 19.068], [9.814, 9.932, 18.998], [2.848, 8.821, 17.097], [0.99, 7.38, 16.866], [2.889, 8.213, 22.682], [6.305, 4.527, 18.989], [4.652, 0.662, 18.551], [1.3, 0.435, 13.745], [6.39, 5.773, 22.63], [6.947, 8.604, 11.866], [6.389, 8.215, 22.688], [1.912, 6.372, 15.26], [6.395, 9.648, 21.16], [8.147, 0.558, 20.676], [1.153, 0.826, 18.604], [9.955, 8.612, 17.461], [6.388, 4.4, 21.157], [8.198, 2.505, 17.159], [9.887, 2.967, 22.684], [2.889, 0.524, 22.625], [8.141, 7.063, 22.258], [2.888, 2.965, 22.682], [6.326, 1.898, 18.712], [9.984, 7.25, 18.826], [1.142, 8.533, 20.86], [9.886, 5.774, 22.626], [2.892, 9.649, 21.157], [4.423, 9.329, 12.143], [9.7, 1.733, 15.131], [6.181, 8.894, 17.503], [2.285, 9.261, 13.662], [6.88, 4.343, 11.877], [8.589, 7.731, 16.305], [7.981, 1.017, 15.371], [7.158, 6.688, 15.824], [4.462, 2.113, 17.027], [6.402, 7.004, 17.771], [8.169, 6.385, 18.946], [0.42, 4.867, 11.609], [3.76, 5.582, 14.876], [9.838, 0.704, 13.389], [7.869, 6.185, 14.128], [0.412, 6.377, 13.996], [0.867, 0.895, 15.536]]}, "run_times": ["melt and quench of 2 cells with the learned potential PET-MAD, 64 runs (161 atoms): 2,930 to 5,419 s each on 4 vCPUs (AMD EPYC, Intel Xeon).", "r²SCAN relaxation, 127 runs (161 atoms): 95 to 744 s each on 16 vCPUs (AMD EPYC, Intel Xeon).", "HSE06 single point, 4 runs (161 atoms): 447 to 603 s each on 16 vCPUs (AMD EPYC, Intel Xeon)."]}